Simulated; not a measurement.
{"formula": "LiB3O5", "space_group": "Pna2_1", "property": "the gap, split-off energies, and Rashba and valley splittings of an insulator", "method": {"name": "a study of the band edges with spin–orbit coupling, starting from the crystal as relaxed in r²SCAN", "program": "dft", "settings": {"functional": "r2SCAN"}, "run_in": "r²SCAN with spin–orbit coupling", "as_run": ["The DFT code calculated the crystal again in r²SCAN with spin–orbit coupling, self-consistently and with no atom moved."], "in_general": "The DFT code finds the band edges self-consistently with spin–orbit coupling, on the ground state's structure. A Rashba or other linear coefficient is half the slope at which the spins' branches part, from where time reversal joins them. In r²SCAN, split-off energies lie typically 5% under the measurements in Carrier and Wei (arXiv:cond-mat/0403409). One giant Rashba splitting matches Sakano's photoemission (arXiv:1205.3005). The gaps are too narrow. The DFT code gives the levels and spins. Our own scripts take their differences and slopes, and take the crystal field out of a split-off energy by Hopfield's model."}, "notes": ["The DFT code calculated the crystal again in r²SCAN with spin–orbit coupling, self-consistently and with no atom moved."], "structure": {"cell": {"a": 8.384, "b": 7.346, "c": 5.188}, "sites": [["Li", "4a", 0.0826, 0.0684, 0], ["B", "4a", 0.0093, 0.6647, 0.1367], ["B", "4a", 0.1576, 0.7486, 0.7589], ["B", "4a", 0.1949, 0.4422, 0.9405], ["O", "4a", 0.0589, 0.7986, 0.9628], ["O", "4a", 0.0853, 0.5032, 0.141], ["O", "4a", 0.1164, 0.2941, 0.7932], ["O", "4a", 0.1601, 0.8733, 0.5635], ["O", "4a", 0.2405, 0.5901, 0.7595]], "relaxed_in": "r²SCAN", "starting_structure": "a measured one from the Crystallography Open Database"}, "values": {"band_gap_with_spin–orbit_coupling_in_r²SCAN_in_eV": 7.16, "split-off_energy_of_the_valence_edge_in_r²SCAN_in_eV": null, "spin_splitting_at_the_valence_edge_in_r²SCAN_in_meV": 0, "linear_coefficient_of_the_valence_edge's_spin_splitting_in_r²SCAN_in_eV_Å": 0.0, "share_of_Rashba's_pattern_in_the_valence_edge's_spins_in_r²SCAN_in_%": 0, "share_of_the_valence_edge's_spins_on_one_axis_in_r²SCAN_in_%": null, "overall_share_of_the_valence_edge's_spins_on_one_axis_in_r²SCAN_in_%": null, "split-off_energy_of_the_conduction_edge_in_r²SCAN_in_eV": null, "spin_splitting_at_the_conduction_edge_in_r²SCAN_in_meV": 0, "linear_coefficient_of_the_conduction_edge's_spin_splitting_in_r²SCAN_in_eV_Å": 0.0, "share_of_Rashba's_pattern_in_the_conduction_edge's_spins_in_r²SCAN_in_%": 0, "share_of_the_conduction_edge's_spins_on_one_axis_in_r²SCAN_in_%": null, "overall_share_of_the_conduction_edge's_spins_on_one_axis_in_r²SCAN_in_%": null, "valley_splitting_of_the_valence_edge_in_r²SCAN_in_meV": 0}, "notes_on_the_results": {"notes": ["Band gap with the coupling: 7.16 eV, direct, at Γ, against 7.16 eV without it.", "Without the coupling, neither edge is a threefold level that lies clear of the other bands, so no split-off energy is given.", "Spins at the valence edge: the band's two branches lie within 1 meV of each other. Near Γ they have no splitting that is linear in k, or one with a coefficient under 0.05 eV Å.", "Spins at the conduction edge: the band's two branches lie within 1 meV of each other. Near Γ they have no splitting that is linear in k, or one with a coefficient under 0.05 eV Å."]}, "run_times": {"this_calculation": ["r²SCAN+SOC single point with band energies (36 atoms, 45 k-points, with a search for the band edges over many further k-points): 9.8 min on 16 vCPUs (Intel Xeon)."]}}